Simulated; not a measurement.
{"formula": "BaTe2", "space_group": "Pnma", "property": "surface energy and band edges", "of": {"face": "(1 0 0)", "termination": "Te, with Te at 0.28 Å and Ba at 0.69 Å beneath it as cut"}, "method": {"name": "r²SCAN+rVV10 on a slab", "program": "dft"}, "notes": ["The cut breaks 11.4 Ba–Te (3.50 to 3.65 Å) and 3.8 Te–Te (3.02 Å) bonds per nm², for the two new faces together.", "The slab is bare and stoichiometric. A learned potential (PET-OMat) chose its cut and starting positions, from which r²SCAN+rVV10 relaxed it.", "The values leave out spin–orbit coupling.", "The remaining notes are on the crystal's structure and ground state.", "Without spin–orbit coupling, a narrow gap in r²SCAN+rVV10 of a compound of Sb, Te, Hg or Tl can be too wide as well as too narrow.", "With spin–orbit coupling a gap in r²SCAN+rVV10 is usually too narrow, so it needn't be nearer the real one than the gap without."], "caution": "Some of these results are doubtful; see the notes after them.", "values": {"surface_energy_J_per_m2": null, "ionisation_energy_eV": null, "electron_affinity_eV": null}, "structure": {"cell": {"a": 8.28, "b": 4.543, "c": 11.625}, "sites": [["Ba", "4c", 0.1851, 0.25, 0.1484], ["Te", "4c", 0.1018, 0.25, 0.455], ["Te", "4c", 0.1359, 0.25, 0.8416]], "relaxed_in": "r²SCAN+rVV10", "starting_structure": "a calculated one from the Alexandria database", "slab": {"atoms": 24, "thickness_A": 16.6, "surface_cell": {"a": 4.54, "b": 11.62, "gamma": 90.0}}}, "ground_state": {"method": "r²SCAN+rVV10", "program": "dft", "energy_above_hull_meV_per_atom": 6, "magnetic_order": "none"}, "notes_on_the_results": {"notes": ["More than 3.5 Å below the face, neighbouring atoms move 0.5 Å against each other as the slab relaxes, so it may no longer be a piece of this crystal. So its figures are unreliable, and none is given as a value.", "The remaining notes are on the crystal's structure and ground state.", "The crystal lies 6 meV per atom above another structure of this formula, one from the Materials Project in space group I4/mcm."], "on_the_method": {"known_error": "None applies, since it gives no value."}}, "run_times": {"this_property": ["The learned potential PET-OMat, first guess at the structure, which DFT may not use (12 atoms): 12 s on 4 vCPUs (AMD EPYC).", "The learned potential PET-OMat, screening and relaxations of candidate slabs, 3 runs (at most 128 atoms): from 30 s (1 face) to 5.2 min (13 faces) on 16 vCPUs (AMD EPYC), summing to 6.5 min.", "r²SCAN+rVV10 relaxation in a fixed cell, 8 runs (cell with vacuum): from 19 s (12 atoms, 15 k-points, 6 steps) to 7.7 min (72 atoms, 12 k-points, 8 steps) on 16 vCPUs, summing to 14 min.", "r²SCAN+rVV10 single point, 8 runs: from 38 s (24 atoms, 28 k-points, cell with vacuum) to 3.0 min (72 atoms, 25 k-points, cell with vacuum) on 16 vCPUs (Intel Xeon), summing to 10 min.", "r²SCAN+rVV10 single point, 6 runs (12 atoms): from 13 s (8 k-points, cell with vacuum) to 37 s (28 k-points, cell with vacuum) on 4 vCPUs (Intel Xeon), summing to 2.1 min.", "HSE06 single point with band energies (12 atoms, 54 k-points, bands at 3 k-points): 45 s on 32 vCPUs (Intel Xeon).", "r²SCAN+rVV10 single point with band energies, 2 runs (12 atoms, bands at 1 k-point): 12 s (54 k-points) and 13 s (48 k-points) on 4 vCPUs (Intel Xeon).", "r²SCAN+rVV10 single point with band energies, 2 runs (24 atoms, 28 k-points, bands at 22 k-points, cell with vacuum): 63 s to 1.8 min each on 16 vCPUs (Intel Xeon).", "HSE06 single point, 3 runs (cell with vacuum): from 44 s (12 atoms, 8 k-points) to 5.4 min (48 atoms, 4 k-points) on 16 vCPUs (Intel Xeon), summing to 7.0 min.", "Together these used 11 vCPU-hours.", "These runs were for 4 cuts of its faces together."]}}